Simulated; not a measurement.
{"formula": "ScIrAu2", "space_group": "P4/mmm", "property": "optical response and colour of a metal", "method": {"name": "r²SCAN", "program": "dft", "known_error": "In our tests on 21 metals, its reflectance near 633 nm missed the measured one by 4 percentage points in the median, but by 19 to 28 in copper, TiN and AuAl₂, and in an earlier test by 38 in VN."}, "notes": ["The spectrum is that of independent particles, without local fields or spin–orbit coupling. The free electrons' damping isn't calculated, but taken as 0.1 eV. The transitions between bands are smeared by 0.1 eV, and their lifetimes, which would smooth peaks and dips, are left out.", "A reflectance is a flat surface's at normal incidence, and the colour is that of its mirror reflection in daylight. They and ε are means over polarisations. The film is free-standing and has that mean ε, and the sunlight is AM1.5G. The sphere is far smaller than the wavelength, and a value for a range is a mean over photon energy.", "r²SCAN puts the filled d bands of Au too high, so any transitions from them begin too low, in a true metal by some tenths of an eV.", "The lowest plasmon is taken as the first energy at which ε₁ rises through zero with an ε₂ under 2, or under 5 if that zero is sharp. The strongest peak of energy loss can lie far higher. Over 8 eV ε₁ often grazes zero, so the plasmon can be many eV wide, and another zero could have counted. Its energy hasn't been tested against measurement."], "values": {"unscreened_plasma_energy_of_free_electrons_eV": 3.08, "least_unscreened_plasma_energy_over_polarisations_eV": 2.66, "polarisation_of_plasmon_and_onset": "across c", "lowest_plasmon_eV": 11.68, "interband_onset_eV": null, "reflectance_percent": {"450 nm": 63, "550 nm": 64, "633 nm": 66, "650 nm": 67}, "permittivity_at_633_nm": {"ε1": 0.61, "ε2": 49}, "interband_ε2": {"0.5 eV": 4.6, "0.75 eV": 7.1, "1 eV": 17, "1.25 eV": 26, "1.5 eV": 38, "2 eV": 46, "3 eV": 22, "5 eV": 7.2}, "colour_CIELAB": {"L*": 84, "a*": 0, "b*": 2, "C*": 2}, "sunlight_absorbed_by_an_opaque_piece_percent": 40, "daylight_through_a_10_nm_film_percent": 10, "width_of_hyperbolic_range_eV": 0.0, "absorption_of_a_small_sphere_in_water_um2_per_um3": {"400 to 700 nm": 8.9, "700 to 1350 nm": 1.6}, "mean_interband_ε2_from_800_to_2500_nm": 19}, "structure": {"cell": {"a": 3.974, "c": 4.205}, "sites": [["Sc", "1a", 0, 0, 0], ["Ir", "1c", 0.5, 0.5, 0], ["Au", "2e", 0, 0.5, 0.5]], "relaxed_in": "r²SCAN", "starting_structure": "a calculated one from the Alexandria database"}, "ground_state": {"method": "r²SCAN", "program": "dft", "energy_above_hull_meV_per_atom": 77, "magnetic_order": "none"}, "notes_on_the_results": {"notes": ["The free electrons' plasma energy is 3.08 eV (3.3 across c and 2.7 along c). The plasmon is given for light polarised across c, where the crystal conducts best. That polarisation's ε₁ first rises through zero at 0.53 eV, but with an ε₂ of 12 that is too damped to count as a plasmon. The lowest zero that is sharp, or has little loss, is the plasmon at 11.68 eV.", "Up to 8 eV, the mean ε₂ of the transitions between bands has a local peak of 60 at 1.8 eV. For light polarised across c, the ε₂ of the transitions between bands is already over 1 at 0.3 eV, the lowest energy that is looked at, so no onset is given. A clear window, in which it stays under 1 just above the plasmon, is looked for only where the plasmon lies under 5 eV.", "At 633 nm, by axis, ε is 3.6 + 42i across c and −5.3 + 62i along c. Depending on the polarisation, it reflects 64% across c and 71% along c, a contrast of 7 points.", "The absorption of a small sphere of it in water has no strong, clear peak between 0.5 and 5 eV, but rises to 73 μm² per μm³ by 5 eV. The sphere's plasmon needs ε₁ near −3.5 and a small ε₂.", "From 5.40 eV to 6.96 eV, ε₁ is negative for one polarisation and positive for another, and that is the widest of several such stretches. But to count as hyperbolic it has to be larger in size than ε₂ in both, and no such range is 0.05 eV wide. Within that stretch it comes nearest at 5.72 eV, where ε is −2.2 + 5.8i across c and 1.4 + 4.9i along c."]}, "run_times": {"this_property": ["r²SCAN single point with independent-particle optics (4 atoms, 864 k-points, 66 bands, k·p interpolation between the k-points): 47 s on 4 vCPUs (AMD EPYC)."]}}